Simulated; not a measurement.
{"formula": "NaAlO2", "space_group": "R-3m", "property": "elastic stiffness", "method": {"name": "r²SCAN, from the stresses under strains of about 1% with the atoms relaxed, at 0 K", "program": "dft", "known_error": "In our tests of r²SCAN on semiconductors and insulators without moments, the bulk modulus was typically 6% from the measured one (167 crystals), and the shear modulus 4%, mostly too high (57)."}, "notes": ["The constants are the independent ones, in Voigt's notation, with x along a and y in the plane of a and b.", "The first three moduli are a polycrystal's, as Hill's means of Reuss's and Voigt's bounds, and they give the sound speeds and the Debye temperature. The hydrostatic bulk modulus is a single crystal's, in the limit of zero pressure. The minimum conductivity is Cahill's estimate of what vibrations alone would carry in the same solid fully disordered, at high temperature, and isn't the crystal's.", "An elastically stable crystal can still have unstable vibrations.", "The remaining notes are on the crystal's structure and ground state.", "The measured crystal that matches it was made under high pressure, and may be only metastable at normal pressure.", "A real form can lie above another if it is made at high pressure or temperature. DFT can also misrank two forms, as r²SCAN puts rutile above anatase, and hcp Co above bcc.", "The gap in r²SCAN is typically 20 to 30% too narrow, by our tests."], "structure": {"cell": {"a": 2.865, "c": 15.842}, "sites": [["Na", "3a", 0, 0, 0], ["Al", "3b", 0, 0, 0.5], ["O", "6c", 0, 0, 0.2298]], "relaxed_in": "r²SCAN", "starting_structure": "a measured one from the Crystallography Open Database"}, "values": {"bulk_modulus_GPa": 150, "shear_modulus_GPa": 107, "young_modulus_GPa": 260, "poisson_ratio": 0.21, "elastically_stable": true, "elastic_constants_GPa": {"C11": 354, "C12": 98.2, "C13": 45.8, "C33": 283, "C44": 79.3, "C14": 1.2}, "density_g_per_cm3": 3.62, "hydrostatic_bulk_modulus_GPa": 148, "bulk_modulus_bounds_GPa": [148, 152], "shear_modulus_bounds_GPa": [104, 111], "universal_anisotropy_index": 0.37, "bulk_over_shear_modulus": 1.4, "young_moduli_along_x_y_z_GPa": [323, 323, 274], "linear_compressibilities_along_x_y_z_per_TPa": [1.91, 1.91, 2.91], "longitudinal_sound_speed_km_per_s": 9.0, "transverse_sound_speed_km_per_s": 5.44, "mean_sound_speed_km_per_s": 6.01, "debye_temperature_K": 849, "minimum_lattice_thermal_conductivity_W_per_m_K": 2.5}, "measured": ["Measured: density 3.61 g/cm³ (α-NaFeO2 type, high-pressure form, synthesised at 110 kbar and 900 C)."], "ground_state": {"method": "r²SCAN", "program": "dft", "energy_above_hull_meV_per_atom": 29, "magnetic_order": "none"}, "notes_on_the_results": {"notes": ["The remaining notes are on the crystal's structure and ground state.", "The crystal lies 29 meV per atom above another structure of this formula, one from the Materials Project in space group Pna2_1."]}, "run_times": {"this_property": ["r²SCAN relaxation in a fixed cell for the elastic constants, 4 runs (4 atoms, 500 k-points): from 5 s (3 steps) to 9 s (4 steps) on 4 vCPUs, summing to 26 s."]}}